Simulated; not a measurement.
{"formula": "MnTcBr6", "space_group": "P-31m", "property": "Bader charges", "method": {"name": "r²SCAN+U+rVV10 (U = 1.7 eV on Mn), with Bader's analysis of the density", "program": "our DFT code", "known_error": "In our tests on over 100 crystals, our DFT code's and VASP's mean charges of an element differed by 0.01 e in the median, and by about 0.3 e at most, in perchlorates, where our DFT code's match a calculation with all the electrons."}, "notes": ["A Bader charge is not an oxidation state: in a salt it's usually smaller, and in an alloy it also counts how the atoms share the space.", "Our own script averages the atoms' charges, and gives any maximum of the density on a bond between two like atoms of a non-metal or metalloid to those atoms.", "The remaining notes are on the crystal's structure and ground state.", "r²SCAN+U+rVV10 can choose the wrong magnetic order, or give one to a crystal that really has none."], "caution": "The crystal's structure or ground state is in some doubt; see the notes after the results.", "structure": {"cell": {"a": 6.511, "c": 6.356}, "sites": [["Mn", "1a", 0, 0, 0], ["Tc", "1b", 0, 0, 0.5], ["Br", "6k", 0.3143, 0, 0.2671]], "relaxed_in": "r²SCAN+U+rVV10 (U = 1.7 eV on Mn)", "starting_structure": "a calculated one from the Alexandria database"}, "values": {"mean_charges_e": {"Mn": 1.34, "Tc": 1.39, "Br": -0.46}, "mean_basin_volumes_Å3": {"Mn": 11.8, "Tc": 13.7, "Br": 34.5}}, "ground_state": {"method": "r²SCAN+U+rVV10", "program": "our DFT code", "energy_above_hull_meV_per_atom": 29, "magnetic_order": "antiferromagnetic", "kind_of_order_is_decided_in_this_method": false}, "notes_on_the_results": {"notes": ["The remaining notes are on the crystal's structure and ground state.", "The crystal's relaxation began in space group C2/m with 8 atoms in the primitive cell, and ended within 0.03 Å of the higher symmetry of space group P-31m.", "The crystal lies 29 meV per atom above another structure of this formula, one from our own calculations in space group P312.", "The magnetic order is undecided, since the lowest states are too close to rank with confidence.", "The gap depends on the order: in r²SCAN+U+rVV10 and on the same k-points, another state, with a net moment of 2.0 μB per formula unit, has a gap that is 0.12 eV narrower.", "The crystal has moments on Tc, which has no U, and in our tests on such compounds the gap in r²SCAN+U+rVV10 was typically a third of HSE06's."]}, "run_times": {"this_property": ["Our DFT code, r²SCAN+U+rVV10 single point with Bader charges (16 atoms, 96 k-points, spin-polarised): 65 s on 16 vCPUs (Intel Xeon)."]}}